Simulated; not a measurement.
{"formula": "BaPt2Zn3", "space_group": "P6/mmm", "property": "electric field gradients and quadrupole couplings", "method": {"name": "r²SCAN", "program": "dft", "known_error": "These runs use's own PAW data, which differ from the ground state's."}, "notes": ["The gradients are for atoms at rest. Vzz is the tensor's principal value of largest size. A coupling is the size of eQVzz/h, for the isotope's tabulated quadrupole moment Q (Stone, IAEA, INDC(NDS)-0833, 2021).", "Spin–orbit coupling is left out, which can move the gradients at and beside Pt. In our tests it moved some heavy elements' by next to nothing, and Bi's in Bi₂Se₃ by over half.", "We haven't compared a gradient at Pt with measurement, so the known error doesn't cover it."], "caution": "Some of these results are doubtful; see the notes after them.", "structure": {"cell": {"a": 5.854, "c": 3.953}, "sites": [["Ba", "1a", 0, 0, 0], ["Pt", "2c", "1/3", "2/3", 0], ["Zn", "3g", 0.5, 0, 0.5]], "relaxed_in": "r²SCAN", "starting_structure": "a calculated one from the Alexandria database"}, "values": {"sites": {"Ba": {"Vzz_1e21_V_per_m2": 30.8, "asymmetry": 0.0, "isotope": "137Ba", "quadrupole_coupling_size_MHz": 176, "highest_NQR_line_MHz": 88.0}, "Pt": {"Vzz_1e21_V_per_m2": -0.67, "asymmetry": 0.0, "Vzz_axis": "along c"}, "Zn": {"Vzz_1e21_V_per_m2": 9.76, "asymmetry": 0.34, "isotope": "67Zn", "quadrupole_coupling_size_MHz": 28.8, "highest_NQR_line_MHz": 8.45}}}, "ground_state": {"method": "r²SCAN", "program": "dft", "energy_above_hull_meV_per_atom": 66, "magnetic_order": "none"}, "notes_on_the_results": {"notes": ["By Löwdin's projections in the DFT code, Pt's d orbitals hold 9.32 electrons, and dxy + dx²−y² − (dxz + dyz)/2 − dz² is +0.06, with z along the axis of Vzz. These counts move charge from anions to cations, so they compare only between sites with like neighbours, and to about 0.03 electron. A positive imbalance makes Vzz more positive, but uneven p orbitals, which aren't counted, often outweigh it.", "The gradient at Pt is what is left of large parts that cancel.", "At Ba and Zn, a coarser mesh of k-points may change the gradient by up to a quarter, or by 0.04 × 10²¹ V/m² where it is small.", "The remaining notes are on the crystal's structure and ground state.", "The crystal lies 66 meV per atom above another structure of this formula, one from our own calculations in space group Pnma."]}, "run_times": {"this_property": ["r²SCAN single point with electric field gradients (6 atoms, 4,116 k-points): 32 s on 4 vCPUs (Intel Xeon).", "r²SCAN single point with electric field gradients on a coarser k-mesh as a check (6 atoms, 1,936 k-points): 34 s on 4 vCPUs (Intel Xeon).", "r²SCAN single point (6 atoms, 1,053 k-points): 29 s on 4 vCPUs (Intel Xeon).", "Together these used 6.3 vCPU-minutes."]}}